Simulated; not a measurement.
{"formula": "BaSrZn2", "space_group": "R3m", "property": "relaxed structure and formation energy", "method": {"name": "r²SCAN+rVV10", "program": "dft", "known_error": "On layered crystals in our tests, it missed measured formation enthalpies by 0.08 eV per atom and volumes by 1.9% on average. Its competing phases and elements may have used any of our builds. Put on one zero, their energies agreed within 0.13 meV per atom in nine of ten, but about one magnetic run in fifty ended in another state."}, "notes": ["A learned potential took the relaxation's first steps, and DFT finished it. No distortion of lower symmetry was looked for, except any that an order of spins or orbitals brings, so the crystal may be unstable against one.", "The hull is built from a list of measured and predicted phases of these elements, in the same method. Most of those were relaxed by a learned potential and then loosely by DFT, which in a few left the potential's cell as it was.", "The states at the Fermi level are averaged over about 0.1 eV.", "A label such as Zn1 counts that element's sites, in the structure's order.", "Our list of phases has no other structure of this formula, so none was compared."], "caution": "Some of these results are doubtful; see the notes after them.", "values": {"formation_energy_eV_per_atom": -0.189, "energy_above_hull_meV_per_atom": 0, "cohesive_energy_eV_per_atom": 2.07, "band_gap_eV": 0.0, "states_at_fermi_level_per_eV_per_atom": 0.68, "unenhanced_sommerfeld_coefficient_mJ_per_K2_per_mol_of_atoms": 1.6, "density_g_per_cm3": 4.06, "volume_Å3_per_atom": 36.33, "magnetic_order": "ferromagnetic", "kind_of_order_is_decided_in_this_method": false, "net_moment_μB_per_formula_unit": 0.13, "dimensions_of_bonding": 2, "is_polar": true, "nearest_neighbours_Å": {"Zn–Zn": 2.63, "Sr–Zn": 3.28, "Ba–Zn": 3.41}, "neighbours": {"Ba": "6 Zn (3 at 3.41 and 3 at 3.42 Å)", "Sr": "6 Zn (3 at 3.28 and 3 at 3.29 Å)", "Zn1": "3 Zn at 2.63 Å, 3 Sr at 3.29 Å and 3 Ba at 3.41 Å", "Zn2": "3 Zn at 2.63 Å, 3 Sr at 3.28 Å and 3 Ba at 3.42 Å"}, "lowest_mixture_of_other_formulas": [{"formula": "Ba2Zn", "space_group": "I4/mmm", "share_of_atoms": 0.375, "formation_energy_eV_per_atom": -0.144, "structure_is_from": "the Materials Project"}, {"formula": "SrZn2", "space_group": "Imma", "share_of_atoms": 0.375, "formation_energy_eV_per_atom": -0.238, "structure_is_from": "the Materials Project"}, {"formula": "SrZn", "space_group": "Pnma", "share_of_atoms": 0.25, "formation_energy_eV_per_atom": -0.184, "structure_is_from": "the Materials Project"}], "energy_above_that_mixture_meV_per_atom": 0}, "structure": {"cell": {"a": 4.552, "c": 24.293}, "sites": [["Ba", "3a", 0, 0, 0], ["Sr", "3a", 0, 0, 0.171], ["Zn", "3a", 0, 0, 0.4229], ["Zn", "3a", 0, 0, 0.7567]], "relaxed_in": "r²SCAN+rVV10", "before_relaxation": {"source": "a calculated one from the Alexandria database", "space_group": "R3m", "cell": {"a": 4.636, "c": 24.089}, "sites": [["Ba", "3a", 0, 0, 0], ["Sr", "3a", 0, 0, 0.1717], ["Zn", "3a", 0, 0, 0.4241], ["Zn", "3a", 0, 0, 0.7572]]}}, "notes_on_the_results": {"notes": ["The strongest bonds, judged by their lengths, form layers, and the shortest contact between those is Ba–Sr at 4.74 Å.", "The formation energy is relative to bcc Ba, fcc Sr (ferromagnetic in r²SCAN+rVV10, unlike the real metal; the moments lower that metal by about 8 meV per Sr atom) and hcp Zn.", "The relaxed crystal is itself among the listed phases, one from Alexandria.", "The magnetic order is undecided, since no order with opposed spins was tried. DFT often gives a metal weak moments that the real one lacks, so this one's may not be real."]}, "run_times": {"relaxation_and_ground_state": ["The learned potential PET-MAD, first guess at the structure, which DFT may not use (4 atoms): 16 s on 4 vCPUs (AMD EPYC).", "r²SCAN+rVV10 single point, 4 runs (4 atoms): from 9 s (256 k-points, light settings) to 21 s (256 k-points, spin-polarised, light settings) on 4 vCPUs (AMD EPYC), summing to 65 s.", "r²SCAN+rVV10 relaxation, 3 runs (4 atoms): from 22 s (1,728 k-points, 4 steps) to 61 s (1,728 k-points, spin-polarised, 5 steps) on 16 vCPUs (AMD EPYC), summing to 1.8 min.", "r²SCAN+rVV10 single point with band energies (4 atoms, 1,728 k-points, bands at 180 k-points, spin-polarised): 53 s on 16 vCPUs (AMD EPYC).", "Together these used 48 vCPU-minutes."]}}